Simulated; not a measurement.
{"formula": "C11H18EuI2N4O3", "space_group": "P-1", "property": "refractive index and optical absorption", "method": {"name": "r²SCAN+rVV10 by independent particles, moved to HSE06's gap, without excitons, local fields, phonons or spin–orbit coupling", "program": "dft", "known_error": "Our tests don't cover a spectrum that fails its checks."}, "notes": ["Coordinates of k are in the reciprocal axes of the conventional cell.", "The remaining notes are on the crystal's structure and ground state.", "r²SCAN can make the volume of a compound of divalent Eu 5% too small.", "r²SCAN puts europium's filled 4f states too high, so the real gap may be much wider than r²SCAN's.", "r²SCAN+rVV10 can choose the wrong magnetic order, or give one to a crystal that really has none."], "caution": "Some of these results are doubtful; see the notes after them.", "values": {"refractive_index_at_589_nm": null, "onset_of_direct_absorption_at_1_per_μm_eV": null}, "structure": {"cell": {"a": 8.471, "b": 9.187, "c": 11.452, "alpha": 92.42, "beta": 94.61, "gamma": 95.23}, "sites": [["N", "2i", 0.0217, 0.058, 0.3532], ["N", "2i", 0.0674, 0.8774, 0.1086], ["N", "2i", 0.1382, 0.1583, 0.5395], ["N", "2i", 0.1572, 0.9318, 0.9216], ["H", "2i", 0.0062, 0.6278, 0.3468], ["H", "2i", 0.0521, 0.4711, 0.1926], ["H", "2i", 0.0861, 0.166, 0.2068], ["H", "2i", 0.1151, 0.6039, 0.7358], ["H", "2i", 0.1434, 0.5073, 0.8673], ["H", "2i", 0.1847, 0.7299, 0.2052], ["H", "2i", 0.2613, 0.3638, 0.3228], ["H", "2i", 0.2868, 0.3495, 0.5419], ["H", "2i", 0.318, 0.8914, 0.6257], ["H", "2i", 0.339, 0.819, 0.8655], ["H", "2i", 0.3664, 0.6772, 0.0465], ["H", "2i", 0.4164, 0.4629, 0.8304], ["H", "2i", 0.3965, 0.5425, 0.2265], ["H", "2i", 0.4374, 0.5021, 0.6802], ["H", "2i", 0.4098, 0.0046, 0.3527], ["H", "2i", 0.4413, 0.9853, 0.201], ["H", "2i", 0.4552, 0.1625, 0.2707], ["H", "2i", 0.5019, 0.2552, 0.6626], ["Eu", "2i", 0.1797, 0.1376, 0.768], ["C", "2i", 0.0433, 0.0584, 0.471], ["C", "2i", 0.0606, 0.9486, 0.0082], ["C", "2i", 0.0689, 0.5131, 0.7859], ["C", "2i", 0.1008, 0.1665, 0.3018], ["C", "2i", 0.1778, 0.7835, 0.1224], ["C", "2i", 0.1988, 0.2759, 0.3655], ["C", "2i", 0.2137, 0.2671, 0.4862], ["C", "2i", 0.2631, 0.8337, 0.9361], ["C", "2i", 0.2785, 0.755, 0.0364], ["C", "2i", 0.4754, 0.4355, 0.7526], ["C", "2i", 0.478, 0.0489, 0.2828], ["O", "2i", 0.0732, 0.377, 0.7204], ["O", "2i", 0.3553, 0.9619, 0.6913], ["O", "2i", 0.4345, 0.2824, 0.7237], ["I", "2i", 0.2726, 0.6942, 0.4748], ["I", "2i", 0.2967, 0.2975, 0.0277]], "relaxed_in": "r²SCAN+rVV10", "starting_structure": "a measured one from the Crystallography Open Database"}, "ground_state": {"method": "r²SCAN+rVV10", "program": "dft", "energy_above_hull_meV_per_atom": 198, "magnetic_order": "ferromagnetic", "kind_of_order_is_decided_in_this_method": false}, "notes_on_the_results": {"notes": ["The unshifted direct gap is under 0.15 eV. The dipoles grow as one over that gap, and a shift doesn't shrink them, so the absorption near the edge can be far too high. So none of the figures in these notes is given as a value.", "Optical spectrum by independent particles, in the DFT code with r²SCAN+rVV10, without excitons, local fields, phonons or spin–orbit coupling. Every transition is moved up by 0.53 eV, which makes the least direct gap 0.62 eV, as in HSE06. That is also its band gap, to within 0.02 eV.", "The transition across r²SCAN+rVV10's least direct gap, at the zone-boundary point k = (0.5, −0.5, 0), is forbidden or nearly so: its Kane energy 2|p|²/m is under 0.01 eV. No transition at that point up to 3.0 eV higher has a mean Kane energy of 1 eV. But absorption is strong just above that gap, from transitions at other k-points, so this one doesn't describe the edge, which is given no Kane energy.", "Averaged over polarisations, absorption reaches 1 per μm (10⁴ cm⁻¹) at 0.62 eV, which is at the band gap of 0.61 eV, and 10 per μm at 0.63 eV. At 589 nm (2.10 eV) it is 0.18 per μm.", "Some polarisation reaches 1 per μm at 0.62 eV, and each has done so by 1.56 eV. But they don't all reach it at once until 1.86 eV, so no spread is given.", "Up to 8 eV, the mean ε₂, smoothed by 0.1 eV, has 7 peaks, of which the lowest in energy and the most prominent are 4.8 at 0.7 eV, 1.2 at 3.2 eV, 3.2 at 4.4 eV and 1.6 at 5.3 eV.", "With the ions held, the mean permittivity is 4.83 in the static limit, for a long-wave index of 2.20 and a birefringence of 0.798. At 589 nm the mean refractive index is 1.78 (1.69 nearly perpendicular to the ab plane, 1.79 at 26° from a and 1.86 at 22° from b), with a birefringence of 0.176. That photon's energy lies above the direct gap, so the index there is the real part of a complex one, and can change fast with the wavelength. The mean index rises by 0.1491 from 656 to 486 nm, for an Abbe number of 5.3, which doesn't count, since the crystal absorbs at or near those wavelengths.", "Sunlight (AM1.5G) offers 61.7 mA/cm² above the band gap of 0.61 eV, of which a film 500 nm thick on a mirror, with no reflection at its front, absorbs 38.1. With only the radiative loss of a perfect absorber with that gap, the film's efficiency would be 11.6%.", "The shift exceeds the gap that it corrects, so the strength of the absorption near the edge is uncertain. In a magnet one shift for all transitions is crude, and those within an ion's own shell, which colour many such crystals, are missing. Local fields would lower the index and the absorption most for light polarised perpendicular to its chains. If p, d or f levels of I form a band edge, spin–orbit coupling mixes them, which can brighten a weak or forbidden transition, though not one that parity forbids, and can shrink the spread between polarisations. r²SCAN+rVV10 misplaces the f levels of Eu, so the transitions from or to them are unreliable.", "The remaining notes are on the crystal's structure and ground state.", "Its volume ends 5% smaller than in the measured structure from which it began. The calculation leaves out thermal and zero-point expansion.", "The magnetic order is undecided, since the lowest states are too close to rank with confidence.", "The ground state's band edges weren't searched for again with spin–orbit coupling, so its gap with that may be too wide."]}, "run_times": {"this_property": ["HSE06 single point with band energies, 3 runs (78 atoms, 8 k-points, spin-polarised): from 79 s (bands at 4 k-points) to 4.9 min (bands at 7 k-points) on 32 vCPUs, summing to 7.8 min.", "PBEsol+U single point, 2 runs (78 atoms, 4 k-points, spin-polarised): 10 s each on 16 vCPUs (AMD EPYC).", "PBEsol+U search for the lowest filling of the orbitals (78 atoms, 4 k-points, spin-polarised, light settings): 75 s on 16 vCPUs (AMD EPYC).", "r²SCAN+rVV10 single point with independent-particle optics (78 atoms, 120 k-points, 60-point k-mesh for the optics, 385 bands, k·p interpolation between the k-points, spin-polarised): 9.2 min on 16 vCPUs (AMD EPYC).", "r²SCAN+rVV10 single point with independent-particle optics (78 atoms, 120 k-points, 1 k-point for the optics, 111 empty bands, spin-polarised): 17 min on 16 vCPUs (AMD EPYC).", "Together these used 12 vCPU-hours."]}}